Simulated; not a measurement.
{"material": "amorphous SiO₂/largely crystalline HfO₂ with an oxide layer of 75% Ti and 25% Pr", "family": "dipole layers between amorphous silica and largely crystalline hafnia", "design": {"dopant": "Ti", "codopant": "Pr", "share": 25}, "added_cations_1e14_per_cm2": {"Pr": 1.81, "Ti": 5.44}, "method": "Learned potentials made this structure. NEP89 quenched the two films, and PET-MAD relaxed them, and then, with every mass set to 25 u, melted the middle of the stack at 5000 K, held it at 3200 K for 4.5 ps, cooled it to 1400 K in 9 ps and then to 100 K, and relaxed it. r²SCAN in our DFT code at 500 eV (PAW, Γ point, dipole correction) then relaxed it for up to 12 steps, towards 0.12 eV/Å. Atoms tagged 0 stayed where the potentials put them, and those tagged 2 moved as one body. The undoped stacks' and crystalline oxides' values were calculated beforehand in our DFT code, with the same PAW files. A threshold shift is the vacuum step of a blank, which is the same stack with a layer of HfO₂, less this stack's. The learned potential is poor for open 4f shells, so it melted La in place of Pr, and only the DFT relaxation tells the two apart. There Pr is trivalent, with its 4f electrons held in the core, so their levels are left out of the gap.", "check_against_measurements": "This method missed its check: for six elements, differences between mean shifts were 0.32 V off, where 0.25 was allowed and predicting no change gives 0.44. That supports a large change's direction, and not its size. The other quantities are unchecked. No measured shift was compared for Pr. Measured with Ti alone, in other stacks: about +0.25 V for 1 nm of its oxide (Maeng et al., Applied Physics Letters 96, 082905, 2010).", "limits": "There is no silicon channel, gate metal or fixed charge, and the layer was put at the interface by hand. The potentials have no explicit long-range electrostatics. PET-MAD's energies favour large dipoles more than r²SCAN's do, so it probably exaggerates differences between layers. The slab's free faces can set its gap. The melt's height is fixed by an assumed volume for each oxide, which the added thickness mostly repeats.", "note": "This is one small glass. Its step scatters from glass to glass by 0.6 to 1.2 V, depending on the layer, so only the mean of many is a prediction. A state's shares are as our DFT code divides it among the atoms, and another division would give other shares.", "caution": "Some of these results are doubtful; see the notes after them.", "zero_of_the_shifts": "The blank only adds HfO₂ to HfO₂, which should shift nothing, yet its vacuum step lies 0.26 ± 0.05 V from that of the stack with no layer, for an unknown cause. So the zero of these shifts is unsure by about that much, and those from the blank were mostly more negative than the measured ones. This layer's mean shift is negative from the blank and positive from the stack with no layer, so the calculation doesn't show which way it moves a threshold.", "threshold_shift_of_all_cells_V": {"mean": -0.144, "standard_error": 0.068, "cells": 127, "mean_from_the_stack_with_no_layer": 0.122}, "r2SCAN": {"vacuum_step_hafnia_less_silica_eV": -1.155, "slab_gap_eV": 2.809, "highest_filled_state_shares": {"Si": 0.0, "O": 0.94, "Hf": 0.06, "Ti": 0.0, "Pr": 0.0}, "lowest_empty_state_shares": {"Si": 0.01, "O": 0.22, "Hf": 0.03, "Ti": 0.75, "Pr": 0.0}, "threshold_shift_V": -0.461, "largest_force_left_eV_per_angstrom": 0.277, "dopants": {"Pr": {"effective_coordination_number": 6.35, "oxygen_bond_angstrom": 2.491, "share_of_its_oxygens_on_Si": 0.54, "share_of_its_oxygens_on_Hf": 0.62}, "Ti": {"effective_coordination_number": 4.56, "oxygen_bond_angstrom": 1.896, "share_of_its_oxygens_on_Si": 0.16, "share_of_its_oxygens_on_Hf": 0.84}}, "Si_O_Si_bridges": 42, "oxygens_on_one_Si": 12, "O_O_bonds": 0}, "structure_from_the_learned_potentials": {"cell_angstrom": [10.5, 10.5, 29.0], "elements": "Si O Si O O O O O O Si O O O O Si Si O Si O Si O O O O Si O Si Si O O Si O O Si Si Si O O O Si O Si O O O Si Si Si Si O O O O O O O O O O O Si Si O O Si O O Si O O O O Hf O O O O O O O O O O O Hf Hf Hf O Hf O O O O O Hf Hf O O Hf O Hf O O O Hf O O O O Hf Hf O O Hf O O O O Hf Hf O O Hf Hf O O Hf O O Hf O O O Hf Hf O O O Hf O Hf O Hf O O Ti O Ti Ti O O Pr O O O Ti O O O O O Pr O O Ti Ti O", "tags": "11101010110010101110000110000110000010011010110111100110111000100001110011112122211211121222111221212222121122212221211121121112211112211221222211111111111111111111111", "positions_angstrom": [[5.269, 8.575, 11.953], [0.679, 0.461, 10.497], [1.221, 9.324, 10.556], [9.895, 1.526, 6.247], [2.462, 6.098, 13.983], [2.95, 8.216, 5.525], [4.116, 9.194, 12.915], [3.954, 6.67, 8.95], [9.328, 2.788, 12.324], [9.37, 1.639, 16.439], [7.539, 0.433, 5.479], [5.524, 9.154, 5.45], [7.295, 8.507, 15.073], [8.316, 4.594, 7.891], [7.954, 9.367, 11.589], [4.426, 3.384, 8.773], [1.264, 5.048, 12.079], [7.212, 4.559, 9.093], [1.377, 2.97, 10.539], [0.412, 2.685, 6.79], [1.203, 8.597, 7.436], [1.874, 0.763, 8.414], [1.94, 2.366, 6.374], [7.029, 5.988, 9.87], [7.209, 6.463, 11.425], [10.326, 4.081, 6.225], [7.068, 9.426, 5.92], [8.041, 10.284, 8.52], [0.317, 2.795, 8.419], [5.046, 8.656, 10.328], [2.313, 4.631, 13.24], [9.375, 7.399, 7.47], [2.1, 6.208, 7.019], [9.219, 7.242, 5.853], [4.06, 9.236, 6.18], [2.875, 1.327, 7.224], [1.68, 3.472, 14.181], [3.12, 4.274, 8.444], [8.546, 5.795, 5.528], [8.631, 3.929, 11.443], [6.491, 9.605, 12.219], [1.636, 7.568, 6.246], [8.191, 7.768, 11.39], [5.764, 4.244, 8.42], [7.585, 3.465, 10.251], [3.979, 2.594, 11.854], [8.265, 1.59, 6.356], [3.965, 8.311, 9.196], [0.856, 4.578, 10.591], [4.375, 2.889, 10.309], [7.933, 10.125, 10.131], [0.289, 7.352, 5.32], [3.415, 0.221, 6.181], [9.77, 4.674, 10.512], [2.611, 8.971, 9.811], [9.588, 9.929, 8.184], [7.855, 5.185, 12.219], [3.645, 4.06, 12.523], [8.969, 9.838, 12.794], [7.849, 1.303, 7.934], [10.303, 8.498, 8.234], [2.657, 5.803, 8.494], [1.451, 5.693, 9.572], [7.112, 9.356, 7.552], [8.732, 4.411, 6.347], [4.313, 8.902, 7.731], [8.168, 8.371, 5.319], [1.047, 1.738, 9.467], [1.297, 8.998, 12.124], [0.126, 8.359, 9.821], [4.19, 2.051, 7.87], [7.878, 3.098, 5.854], [2.498, 2.022, 19.495], [2.745, 1.138, 17.662], [0.991, 5.904, 20.027], [6.009, 0.626, 18.033], [0.811, 4.258, 23.68], [7.938, 3.14, 19.431], [4.313, 4.258, 23.68], [0.812, 9.507, 23.681], [9.564, 1.849, 21.671], [4.228, 0.736, 19.973], [2.463, 3.597, 18.055], [7.813, 9.506, 23.68], [6.426, 10.103, 16.344], [4.326, 4.617, 18.361], [6.275, 7.325, 19.478], [4.314, 9.507, 23.68], [2.634, 7.484, 19.553], [6.064, 9.824, 21.861], [6.061, 1.851, 21.671], [9.564, 9.824, 21.86], [0.853, 0.806, 20.036], [3.501, 4.403, 16.038], [0.895, 4.946, 18.28], [2.562, 8.356, 23.251], [4.31, 7.067, 23.618], [2.107, 7.95, 15.68], [9.564, 3.107, 23.253], [0.748, 5.517, 16.27], [4.313, 5.692, 22.15], [7.815, 4.258, 23.681], [7.815, 7.065, 23.621], [4.314, 1.817, 23.628], [9.442, 7.213, 19.613], [2.563, 4.576, 21.862], [7.936, 8.397, 19.682], [3.067, 1.176, 14.839], [9.564, 4.571, 21.858], [6.063, 3.107, 23.254], [9.564, 8.356, 23.252], [9.644, 0.802, 17.82], [0.813, 7.065, 23.625], [4.314, 0.445, 22.155], [2.557, 7.102, 21.667], [6.07, 5.904, 17.892], [0.814, 1.816, 23.626], [2.767, 6.228, 17.902], [7.695, 4.469, 17.958], [1.3, 7.973, 13.862], [2.565, 1.854, 21.673], [8.542, 0.419, 15.589], [9.496, 1.747, 19.612], [2.563, 3.109, 23.255], [0.582, 8.08, 18.94], [4.306, 5.949, 19.962], [2.375, 2.598, 15.994], [6.064, 4.574, 21.863], [6.064, 7.1, 21.669], [6.116, 1.994, 19.515], [7.739, 5.808, 19.95], [7.757, 0.754, 20.108], [0.309, 3.25, 19.154], [7.814, 0.442, 22.153], [0.813, 5.694, 22.151], [4.609, 8.477, 19.473], [2.56, 9.304, 18.702], [7.813, 1.815, 23.623], [0.815, 0.444, 22.154], [0.387, 1.853, 15.815], [7.815, 5.691, 22.151], [9.566, 7.1, 21.669], [6.063, 8.357, 23.251], [2.564, 9.828, 21.864], [0.377, 9.725, 14.611], [3.046, 6.252, 15.88], [8.608, 3.024, 16.738], [4.215, 10.036, 18.387], [6.497, 7.067, 16.18], [9.585, 8.223, 16.522], [5.197, 1.865, 12.636], [0.975, 9.712, 17.167], [6.625, 8.28, 17.498], [5.928, 3.415, 17.913], [4.758, 6.786, 15.674], [9.057, 9.234, 14.619], [9.964, 7.294, 14.218], [5.827, 7.027, 12.146], [7.922, 5.824, 16.026], [2.824, 1.475, 12.184], [4.524, 9.542, 16.704], [0.604, 1.458, 13.038], [9.473, 5.764, 18.06], [5.706, 0.471, 14.768], [4.361, 0.544, 13.617], [9.691, 6.515, 16.013], [4.266, 3.197, 19.772]]}, "structure_after_r2SCAN": {"cell_angstrom": [10.5, 10.5, 29.0], "elements": "Si O Si O O O O O O Si O O O O Si Si O Si O Si O O O O Si O Si Si O O Si O O Si Si Si O O O Si O Si O O O Si Si Si Si O O O O O O O O O O O Si Si O O Si O O Si O O O O Hf O O O O O O O O O O O Hf Hf Hf O Hf O O O O O Hf Hf O O Hf O Hf O O O Hf O O O O Hf Hf O O Hf O O O O Hf Hf O O Hf Hf O O Hf O O Hf O O O Hf Hf O O O Hf O Hf O Hf O O Ti O Ti Ti O O Pr O O O Ti O O O O O Pr O O Ti Ti O", "tags": "11101010110010101110000110000110000010011010110111100110111000100001110011112122211211121222111221212222121122212221211121121112211112211221222211111111111111111111111", "positions_angstrom": [[5.313, 8.464, 11.937], [0.697, 0.483, 10.485], [1.248, 9.357, 10.476], [9.895, 1.526, 6.247], [2.952, 6.17, 13.807], [2.95, 8.216, 5.525], [4.146, 8.975, 12.963], [3.954, 6.67, 8.95], [9.422, 2.803, 12.321], [9.955, 1.633, 16.237], [7.539, 0.433, 5.479], [5.524, 9.154, 5.45], [7.922, 8.496, 14.827], [8.316, 4.594, 7.891], [8.011, 9.362, 11.593], [4.426, 3.384, 8.773], [1.498, 5.039, 12.065], [7.222, 4.536, 9.091], [1.398, 2.986, 10.525], [0.412, 2.685, 6.79], [1.203, 8.597, 7.436], [1.874, 0.763, 8.414], [1.94, 2.366, 6.374], [7.06, 5.97, 9.856], [7.26, 6.421, 11.406], [10.326, 4.081, 6.225], [7.068, 9.426, 5.92], [8.041, 10.284, 8.52], [0.317, 2.795, 8.419], [5.042, 8.636, 10.343], [2.632, 4.683, 13.159], [9.375, 7.399, 7.47], [2.1, 6.208, 7.019], [9.219, 7.242, 5.853], [4.06, 9.236, 6.18], [2.875, 1.327, 7.224], [2.052, 3.546, 14.156], [3.12, 4.274, 8.444], [8.546, 5.795, 5.528], [8.698, 3.924, 11.451], [6.505, 9.548, 12.27], [1.636, 7.568, 6.246], [8.188, 7.759, 11.385], [5.764, 4.244, 8.42], [7.671, 3.461, 10.237], [4.126, 2.544, 11.812], [8.265, 1.59, 6.356], [3.975, 8.306, 9.182], [0.925, 4.602, 10.622], [4.46, 2.853, 10.269], [7.889, 10.105, 10.128], [0.289, 7.352, 5.32], [3.415, 0.221, 6.181], [9.845, 4.737, 10.593], [2.626, 9.009, 9.713], [9.588, 9.929, 8.184], [7.888, 5.16, 12.216], [3.939, 4.043, 12.46], [9.173, 9.831, 12.637], [7.849, 1.303, 7.934], [10.303, 8.498, 8.234], [2.657, 5.803, 8.494], [1.463, 5.719, 9.572], [7.112, 9.356, 7.552], [8.732, 4.411, 6.347], [4.313, 8.902, 7.731], [8.168, 8.371, 5.319], [1.06, 1.755, 9.463], [1.452, 8.983, 11.993], [0.132, 8.37, 9.81], [4.19, 2.051, 7.87], [7.878, 3.098, 5.854], [3.344, 1.995, 19.269], [3.483, 1.202, 17.377], [1.637, 5.969, 19.762], [6.703, 0.647, 17.742], [1.511, 4.355, 23.404], [8.491, 3.237, 19.248], [5.013, 4.356, 23.404], [1.512, 9.605, 23.404], [10.264, 1.946, 21.394], [4.961, 0.749, 19.688], [3.013, 3.65, 18.02], [8.512, 9.604, 23.403], [7.235, 10.133, 16.097], [4.989, 4.665, 18.098], [6.947, 7.378, 19.195], [5.014, 9.604, 23.404], [3.313, 7.584, 19.269], [6.763, 9.922, 21.584], [6.761, 1.948, 21.394], [10.264, 9.921, 21.583], [1.544, 1.07, 19.724], [4.069, 4.442, 15.932], [1.485, 5.06, 18.002], [3.262, 8.454, 22.975], [5.009, 7.164, 23.342], [2.759, 8.064, 15.571], [10.264, 3.204, 22.976], [1.404, 5.665, 16.035], [5.013, 5.789, 21.874], [8.515, 4.355, 23.404], [8.515, 7.163, 23.344], [5.014, 1.914, 23.351], [10.088, 7.351, 19.35], [3.262, 4.673, 21.586], [8.573, 8.508, 19.423], [3.834, 1.344, 14.7], [10.264, 4.668, 21.582], [6.763, 3.204, 22.977], [10.264, 8.453, 22.975], [10.199, 0.807, 17.632], [1.513, 7.162, 23.348], [5.014, 0.542, 21.878], [3.257, 7.2, 21.39], [6.759, 5.93, 17.632], [1.514, 1.914, 23.35], [3.446, 6.31, 17.662], [8.404, 4.48, 17.696], [2.158, 8.203, 13.664], [3.265, 1.952, 21.396], [9.18, 0.447, 15.354], [10.126, 1.898, 19.339], [3.263, 3.206, 22.979], [1.267, 8.193, 18.713], [5.0, 6.019, 19.689], [2.978, 2.662, 15.845], [6.764, 4.672, 21.586], [6.764, 7.197, 21.392], [6.798, 2.038, 19.226], [8.454, 5.919, 19.704], [8.444, 0.837, 19.831], [0.438, 3.503, 18.459], [8.514, 0.539, 21.877], [1.512, 5.791, 21.874], [5.276, 8.528, 19.122], [3.248, 9.396, 18.38], [8.513, 1.913, 23.346], [1.514, 0.541, 21.877], [1.006, 1.793, 15.676], [8.515, 5.788, 21.875], [10.266, 7.197, 21.392], [6.763, 8.454, 22.974], [3.264, 9.925, 21.587], [1.005, 9.84, 14.377], [3.639, 6.339, 15.695], [9.142, 3.005, 16.431], [4.908, 10.073, 17.991], [7.125, 7.076, 15.921], [10.193, 8.35, 16.281], [5.443, 1.817, 12.442], [1.545, 9.812, 16.94], [7.295, 8.31, 17.236], [6.594, 3.469, 17.625], [5.36, 6.803, 15.439], [9.75, 9.104, 14.336], [10.632, 7.422, 14.012], [5.863, 6.942, 12.119], [8.576, 5.876, 15.72], [2.92, 1.518, 12.088], [5.257, 9.602, 16.317], [0.8, 1.567, 12.98], [10.08, 5.993, 17.748], [6.506, 0.627, 14.555], [5.06, 0.523, 13.618], [10.318, 6.614, 15.791], [5.008, 3.251, 19.521]]}, "notes_on_the_results": {"known_limit": "Where our DFT code holds a lanthanide's 4f shell in the core, it uses pslibrary's PAW files with an added f projector. That projector was set by agreement with VASP, so a repeat in VASP isn't wholly independent. "}, "run_times": ["melt and quench of 2 cells with the learned potential PET-MAD, 64 runs (167 atoms): 2,218 to 6,392 s each on 4 vCPUs (AMD EPYC, Intel Xeon).", "r²SCAN relaxation in our DFT code, 128 runs (167 atoms): 130 to 1,013 s each on 16 vCPUs (AMD EPYC, Intel Xeon).", "HSE06 single point in our DFT code, 4 runs (167 atoms): 500 to 757 s each on 16 vCPUs (AMD EPYC)."]}